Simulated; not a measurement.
{"formula": "Fr2WOCl5", "space_group": "I4mm", "property": "effective masses", "method": {"name": "r²SCAN+U+rVV10 without spin–orbit coupling or phonons, as the bare bands' conductivity masses, averaged over each edge's carriers at 300 K", "program": "The DFT code and BoltzTraP2 26.3.1"}, "notes": ["A carrier's mass is the harmonic mean over directions.", "The distance to the next band is the least at one k-point, among the states within 0.1 eV of the edge.", "The masses are averaged over magnetic domains.", "Spin–orbit coupling on its heavy atoms can change the masses markedly.", "The moments are held in their order, which a real crystal may have lost at 300 K. Another order, even of nearly the same energy, can halve or double a heavy mass.", "These masses can depend strongly on the U, and with the same U two codes differed by a quarter in one of our tests. Real carriers in such a crystal may hop as small polarons, which are left out.", "The remaining notes are on the crystal's structure and ground state.", "Nearly all the compounds of Fr from which the hull is built are copies of like elements' compounds, so a missing competing phase is likelier than usual.", "The magnetic orders were compared without spin–orbit coupling, which is strong on W, and can change which is lowest.", "r²SCAN+U+rVV10 can choose the wrong magnetic order, or give one to a crystal that really has none.", "A U can give moments to a compound with one d electron that really has none, as it does the metal SrVO₃, and VO₂, whose ions really pair."], "caution": "Some of these results are doubtful; see the notes after them.", "structure": {"cell": {"a": 7.182, "c": 10.484}, "sites": [["Fr", "4b", 0, 0.5, 0], ["W", "2a", 0, 0, 0.2301], ["O", "2a", 0, 0, 0.0675], ["Cl", "2a", 0, 0, 0.4744], ["Cl", "8c", 0.2363, 0.2363, 0.2504]], "relaxed_in": "r²SCAN+U+rVV10 (U = 3 eV on W)", "starting_structure": "a guess, made by putting other elements into another crystal's structure, with its cell estimated from like compounds, by learned potentials and a fit to DFT's volumes"}, "values": {"electron_mass_mₑ": 8.2, "electron_masses_by_direction_mₑ": {"in the ab plane": 12, "along c": 5.2}, "electron_density_of_states_mass_mₑ": 7.0, "effective_density_of_conduction_states_at_300_K_per_cm3": 4.7e+20, "distance_to_the_next_conduction_band_of_its_spin_eV": 0.0, "hole_mass_mₑ": 8.4, "hole_masses_by_direction_mₑ": {"in the ab plane": 10, "along c": 6.3}, "hole_density_of_states_mass_mₑ": 5.7, "effective_density_of_valence_states_at_300_K_per_cm3": 3.4e+20, "distance_to_the_next_valence_band_of_its_spin_eV": 0.77}, "ground_state": {"method": "r²SCAN+U+rVV10", "program": "dft", "energy_above_hull_meV_per_atom": 0, "magnetic_order": "antiferromagnetic"}, "notes_on_the_results": {"notes": ["HSE06 puts a band edge in another valley, so the masses may differ from these.", "The magnetic cell is twice as large as the crystal's primitive cell. That folds the bands, so the next band can be the same one, brought from another wavevector.", "The remaining notes are on the crystal's structure and ground state.", "The gap in r²SCAN+U+rVV10 may be too narrow, but a U on Mo or W can also open a gap in a crystal that is really a metal."], "on_the_method": {"known_error": "We have no test on magnets or on bands as narrow as its electrons' and holes', whose masses depend strongly on the functional and the U, and whose real carriers often hop as small polarons."}}, "run_times": {"this_property": ["r²SCAN+U+rVV10 single point with band energies, 6 runs (18 atoms, 72 k-points, spin-polarised): from 48 s (bands at 1 k-point) to 6.8 min (bands at 320 k-points) on 16 vCPUs (Intel Xeon), summing to 21 min.", "BoltzTraP2, band interpolation and Boltzmann transport (18 atoms, 10 bands, 154 irreducible k-points): 3 s on 4 vCPUs (AMD EPYC).", "Together these used 5.5 vCPU-hours."]}}